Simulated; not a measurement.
{"formula": "Sr3MgTa2O9", "space_group": "P-3m1", "property": "orbital make-up of the electronic states", "method": {"name": "r²SCAN, with Löwdin's projections of the states", "program": "our DFT code", "known_error": "In our tests on 61 crystals, our DFT code and VASP agreed within 0.05 eV on a centre and 1 point on a share nine times in ten, but another choice of orbitals often changes a share by 10 to 60% of itself, and typically moves a centre by 0.1 eV, or by 0.3 for an early metal's d and 0.7 for a metal's p."}, "notes": ["Our DFT code projects the states on free atoms' orbitals, made orthogonal by Löwdin's method, and our own script averages over energy, so counts and shares are approximate.", "A shell's centre is the mean energy of the middle 80% of its filled states, over all its element's atoms, and its marks are the means around their 10% and 90% points. Its count includes its share of the bonds, so a formally empty shell has one too.", "What a shell has below the lowest energy that is counted, as in the 2s bands of N, O and F, is left out, so its count can be short.", "Energies are from the valence-band top, and states are counted down to −12 eV. A shell may have gaps between its marks, so its centre is a mean and needn't be a level. Weight in a distant band can pull a mark far out, and the centre too.", "The shares of the highest filled and the lowest empty state are means over any states that are degenerate with them. Those within 0.3 eV can differ, since a flatter band nearby can outweigh that state.", "The rest of the states lies in shells that aren't named, such as most elements' outer s, or in no orbital, as between the atoms. Most metals' empty p shells aren't projected on, so their neighbours' counts and shares take in part of that weight.", "The empty d shell of Sr is projected on for the shares, and not for the counts.", "The d shell of Sr is wide enough to take in part of the neighbours' states, so its weight in the filled states can be too high.", "These states are calculated without spin–orbit coupling, which would split Ta 5d.", "The remaining notes are on the crystal's structure and ground state.", "In a wide-gap oxide of Ti, V, Nb, Ta, Mo or W, the gap in r²SCAN is typically 0 to 15% below the measured edge of absorption, by our tests."], "values": {"filled_shells": {"Ta 5d": {"electrons_per_atom": 2.4, "centre_eV": -3.65, "lower_mark_eV": -4.7, "upper_mark_eV": -2.3}, "O 2p": {"electrons_per_atom": 5.1, "centre_eV": -2.11, "lower_mark_eV": -4.3, "upper_mark_eV": -0.6}}, "shares_within_0.3_eV_of_the_valence_band_top_percent": {"O 2p": 97, "Sr 4d": 2, "the rest": 1}, "shares_within_0.3_eV_of_the_conduction_band_bottom_percent": {"Ta 5d": 70, "O 2p": 15, "Sr 4d": 10, "the rest": 5}, "shares_of_the_highest_filled_state_percent": {"O 2p": 99, "the rest": 1}, "shares_of_the_lowest_empty_state_percent": {"Ta 5d": 70, "O 2p": 13, "Sr 4d": 10, "the rest": 7}}, "structure": {"cell": {"a": 5.656, "c": 6.954}, "sites": [["Sr", "1a", 0, 0, 0], ["Sr", "2d", "1/3", "2/3", 0.3373], ["Mg", "1b", 0, 0, 0.5], ["Ta", "2d", "1/3", "2/3", 0.8208], ["O", "3e", 0.5, 0, 0], ["O", "6i", 0.1692, 0.8308, 0.6721]], "relaxed_in": "r²SCAN", "starting_structure": "a calculated one from the Materials Project"}, "ground_state": {"method": "r²SCAN", "program": "our DFT code", "energy_above_hull_meV_per_atom": 0, "magnetic_order": "none"}, "run_times": {"this_property": ["Our DFT code, r²SCAN single point with density of states, 2 runs (15 atoms, 100 k-points, 1,152-point k-mesh for the density of states): 8 to 15 s each on 16 vCPUs (AMD EPYC).", "Of these, the runs added for the analysis of the shells used 4.0 vCPU-minutes.", "Of these, the runs added for the analysis of the band edges used 2.1 vCPU-minutes."]}}